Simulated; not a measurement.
{"formula": "Sc2PS", "space_group": "R-3m", "property": "relaxed structure and formation energy", "method": {"name": "r²SCAN", "program": "dft", "known_error": "On compounds other than oxides and halides in our tests, it missed measured formation enthalpies by 0.06 eV per atom and volumes by 1.6% on average. Its competing phases and elements may have used one too. Put on one zero, their energies agreed within 0.13 meV per atom in nine of ten, but about one magnetic run in fifty ended in another state."}, "notes": ["A learned potential took the relaxation's first steps, and DFT finished it. No distortion of lower symmetry was looked for, except any that an order of spins or orbitals brings, so the crystal may be unstable against one.", "The hull is built from a list of measured and predicted phases of these elements, in the same method. Most of those were relaxed by a learned potential and then loosely by DFT, which in a few left the potential's cell as it was.", "In our tests the cohesive energies of 22 transition metals missed by 0.4 eV per atom on average, and a compound carries its elements' errors in proportion.", "The states at the Fermi level are averaged over about 0.1 eV.", "The formation energy is relative to hcp Sc (ferromagnetic in r²SCAN, unlike the real metal; the moments lower that metal by about 40 meV per Sc atom), black P (measured enthalpies usually start from red P or else from white P, which lies higher) and orthorhombic S₈.", "Our list of phases has no other structure of this formula, so none was compared."], "values": {"formation_energy_eV_per_atom": -1.966, "energy_above_hull_meV_per_atom": 0, "cohesive_energy_eV_per_atom": 5.56, "band_gap_eV": 0.0, "states_at_fermi_level_per_eV_per_atom": 0.37, "unenhanced_sommerfeld_coefficient_mJ_per_K2_per_mol_of_atoms": 0.86, "density_g_per_cm3": 3.47, "volume_Å3_per_atom": 18.3, "magnetic_order": "none", "dimensions_of_bonding": 3, "is_polar": false, "nearest_neighbours_Å": {"Sc–P": 2.6, "Sc–S": 2.67}, "neighbours": {"Sc": "3 P at 2.60 Å, 3 S at 2.67 Å and 9 Sc (3 at 3.64 and 6 at 3.72 Å) [ScP₃S₃ octahedron]", "P": "6 Sc at 2.60 Å", "S": "6 Sc at 2.67 Å"}, "lowest_mixture_of_other_formulas": [{"formula": "Sc3PS2", "space_group": "Immm", "share_of_atoms": 0.5, "formation_energy_eV_per_atom": -2.025, "structure_is_from": "Alexandria"}, {"formula": "Sc3P2S", "space_group": "Immm", "share_of_atoms": 0.5, "formation_energy_eV_per_atom": -1.899, "structure_is_from": "OQMD"}], "energy_above_that_mixture_meV_per_atom": -4}, "structure": {"cell": {"a": 3.72, "c": 18.327}, "sites": [["Sc", "6c", 0, 0, 0.2533], ["P", "3a", 0, 0, 0], ["S", "3b", 0, 0, 0.5]], "relaxed_in": "r²SCAN", "before_relaxation": {"source": "a calculated one from the Alexandria database", "space_group": "R-3m", "cell": {"a": 3.719, "c": 18.364}, "sites": [["Sc", "6c", 0, 0, 0.2532], ["P", "3a", 0, 0, 0], ["S", "3b", 0, 0, 0.5]]}}, "notes_on_the_results": {"notes": ["Through its 3 P and 3 S, Sc shares edges with 12 Sc, and corners with 6 Sc (Sc–P/S–Sc 180°).", "The relaxed crystal is itself among the listed phases, one built by analogy with a form of Y₂PS.", "No lower state came from starting with parallel spins."]}, "run_times": {"relaxation_and_ground_state": ["The learned potential PET-MAD, first guess at the structure, which DFT may not use (4 atoms): 9 s on 4 vCPUs (Intel Xeon).", "r²SCAN single point, 4 runs (4 atoms): from 5 s (108 k-points, spin-polarised) to 8 s (500 k-points, spin-polarised, light settings) on 4 vCPUs (AMD EPYC), summing to 26 s.", "r²SCAN relaxation (4 atoms, 500 k-points, 5 steps): 9 s on 4 vCPUs (AMD EPYC).", "r²SCAN relaxation (4 atoms, 2,916 k-points, 4 steps): 10 s on 16 vCPUs (AMD EPYC).", "r²SCAN single point with band energies (4 atoms, 784 k-points, bands at 300 k-points): 11 s on 4 vCPUs (AMD EPYC).", "Together these used 6.3 vCPU-minutes."]}}